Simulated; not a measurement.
{"formula": "Mg6Rh2Ir", "space_group": "P-3m1", "property": "electric field gradients and quadrupole couplings", "method": {"name": "r²SCAN", "program": "dft", "known_error": "These runs use's own PAW data, which differ from the ground state's."}, "notes": ["The gradients are for atoms at rest. Vzz is the tensor's principal value of largest size. A coupling is the size of eQVzz/h, for the isotope's tabulated quadrupole moment Q (Stone, IAEA, INDC(NDS)-0833, 2021). A site's number counts its element's sites in the structure's order.", "Spin–orbit coupling is left out, which can move the gradients at and beside Ir. In our tests it moved some heavy elements' by next to nothing, and Bi's in Bi₂Se₃ by over half."], "caution": "Some of these results are doubtful; see the notes after them.", "values": {"sites": {"Mg1": {"Vzz_1e21_V_per_m2": 0.83, "asymmetry": 0.0, "isotope": "25Mg", "quadrupole_coupling_size_MHz": 3.99, "highest_NQR_line_MHz": 1.2}, "Mg2": {"Vzz_1e21_V_per_m2": 0.91, "asymmetry": 0.0, "isotope": "25Mg", "quadrupole_coupling_size_MHz": 4.4, "highest_NQR_line_MHz": 1.32}, "Mg3": {"Vzz_1e21_V_per_m2": -1.2, "asymmetry": 0.0, "isotope": "25Mg", "quadrupole_coupling_size_MHz": 5.78, "highest_NQR_line_MHz": 1.74}, "Rh": {"Vzz_1e21_V_per_m2": -1.56, "asymmetry": 0.0}, "Ir": {"Vzz_1e21_V_per_m2": -0.68, "asymmetry": 0.0, "Vzz_axis": "along c (towards a neighbouring Mg)", "isotope": "191Ir", "quadrupole_coupling_size_MHz": 13.5, "highest_NQR_line_MHz": 6.73}}}, "structure": {"cell": {"a": 4.492, "c": 8.504}, "sites": [["Mg", "2c", 0, 0, 0.2982], ["Mg", "2d", "1/3", "2/3", 0.0898], ["Mg", "2d", "1/3", "2/3", 0.4354], ["Rh", "2d", "1/3", "2/3", 0.76], ["Ir", "1a", 0, 0, 0]], "relaxed_in": "r²SCAN", "starting_structure": "a calculated one from the Alexandria database"}, "ground_state": {"method": "r²SCAN", "program": "dft", "energy_above_hull_meV_per_atom": 63, "magnetic_order": "none"}, "notes_on_the_results": {"notes": ["By Löwdin's projections in the DFT code, Ir's d orbitals hold 8.80 electrons, and dxy + dx²−y² − (dxz + dyz)/2 − dz² is −0.01, with z along the axis of Vzz. These counts move charge from anions to cations, so they compare only between sites with like neighbours, and to about 0.03 electron. A positive imbalance makes Vzz more positive, but uneven p orbitals, which aren't counted, often outweigh it.", "The gradient at Ir is less sure than the known error says.", "At Mg1, Mg2, Mg3 and Rh, a coarser mesh of k-points may change the gradient by up to a quarter, or by 0.04 × 10²¹ V/m² where it is small."]}, "run_times": {"this_property": ["r²SCAN single point with electric field gradients (9 atoms, 3,087 k-points): 41 s on 4 vCPUs (Intel Xeon).", "r²SCAN single point with electric field gradients on a coarser k-mesh as a check (9 atoms, 1,536 k-points): 2.3 min on 4 vCPUs (Intel Xeon).", "r²SCAN single point (9 atoms, 726 k-points): 17 s on 4 vCPUs (AMD EPYC).", "Together these used 13 vCPU-minutes."]}}